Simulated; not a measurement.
{"series": "B on O's site in different crystals", "what_changes": "the host, in order of its band gap", "about": "These values are gathered from the members' own records, and the series may have further members that aren't given here. A pair of members is compared in the methods that have both. The methods disagree on it if two put it in opposite orders, each by more than any stated margin, and it's otherwise too close to tell if one is within that margin. Signs are counted likewise. A percentage is null where the mean size is within the margin. Agreement between methods doesn't show that they're right.", "quantities": [{"quantity": "formation energy from the elements at 0 K, with the Fermi level in mid-gap, in eV", "methods_and_checks": ["The guest comes from its element at 0 K, and any atom that it replaces returns to its own, so no compound limits their chemical potentials. The Fermi level is in the middle of HSE06's gap, and each method has its own lowest charge there. The elements have r²SCAN's structures and magnetic orders in each method, but for weak moments and moves worth under 0.05 eV, and any change that r²SCAN found in a larger supercell is added in each. Unless it's noted otherwise, the r²SCAN and rev-vdW-DF2 values are VASP's, shifted by our DFT code's difference from it on single points in r²SCAN. The HSE06 value comes from the same code and supercells as its levels, with no dispersion forces. The rev-vdW-DF2 value comes from single points in VASP on r²SCAN's structures and spins, at each charge within 0.5 eV of the lowest in r²SCAN. HSE06's and rev-vdW-DF2's formation energies haven't been checked against measurements."], "members": [{"member": "SnO (P4/nmm)", "r²SCAN+rVV10": 6.51, "rev-vdW-DF2": 6.37}, {"member": "Cu2O (Pn-3m)", "r²SCAN": 3.22, "HSE06": 3.97, "rev-vdW-DF2": 2.95}, {"member": "ZnO (P6_3mc)", "note": "The shift of VASP's values is 0.27 eV downwards.", "r²SCAN": 2.71, "HSE06": 2.44, "rev-vdW-DF2": 2.42}, {"member": "In2O3 (Ia-3)", "note": "The shift of VASP's values is 0.40 eV downwards.", "r²SCAN": -1.13, "HSE06": -1.76, "rev-vdW-DF2": -0.99}, {"member": "SnO2 (P4_2/mnm)", "note": "The charge in mid-gap is +5 in r²SCAN, +5 in HSE06, +3 in rev-vdW-DF2. The shift of VASP's values is 0.36 eV downwards.", "r²SCAN": 0.27, "HSE06": -0.1, "rev-vdW-DF2": -0.09}, {"member": "ZnInGaO4 (R3m)", "note": "The shift of VASP's values is 0.22 eV downwards. It was also given starting structures that our other runs suggested, which other members may have lacked.", "r²SCAN": 2.03, "rev-vdW-DF2": 1.68}, {"member": "Zn2SnO4 (P4_122)", "note": "The shift of VASP's values is 0.34 eV downwards.", "r²SCAN": 1.5, "rev-vdW-DF2": 1.29}, {"member": "WO3 (P2_1/c)", "note": "The shift of VASP's values is 0.26 eV downwards.", "r²SCAN": -4.33, "HSE06": -4.69, "rev-vdW-DF2": -4.17}, {"member": "TiO2 (P4_2/mnm)", "note": "The shift of VASP's values is 0.48 eV downwards.", "r²SCAN": -2.3, "HSE06": -3.45, "rev-vdW-DF2": -1.94}, {"member": "CeO2 (Fm-3m)", "note": "The shift of VASP's values is 0.33 eV downwards. It has no larger supercell.", "r²SCAN": -1.03, "HSE06": -2.59, "rev-vdW-DF2": -0.03}, {"member": "SrTiO3 (Pm-3m)", "note": "The shift of VASP's values is 0.39 eV downwards. The host is probably unstable at 0 K.", "r²SCAN": -0.93, "HSE06": -1.61, "rev-vdW-DF2": -0.62}, {"member": "GeO2 (P4_2/mnm)", "note": "The charge in mid-gap is +3 in r²SCAN, +5 in HSE06, +3 in rev-vdW-DF2. The shift of VASP's values is 0.36 eV downwards.", "r²SCAN": 3.38, "HSE06": 3.03, "rev-vdW-DF2": 2.74}, {"member": "TiO2 (I4_1/amd)", "note": "The shift of VASP's values is 0.43 eV downwards.", "r²SCAN": -3.33, "HSE06": -4.36, "rev-vdW-DF2": -2.99}, {"member": "MgZnO2 (Pmc2_1)", "note": "The shift of VASP's values is 0.29 eV downwards.", "r²SCAN": 4.75, "HSE06": 4.36, "rev-vdW-DF2": 4.39}, {"member": "BaTiO3 (R3m)", "note": "The shift of VASP's values is 0.61 eV downwards. At a charge of −2 the larger supercell gave no usable energy for its lowest state.", "r²SCAN": 1.22, "rev-vdW-DF2": 1.65}, {"member": "SrBi2Ta2O9 (Cmc2_1)", "note": "The shift of VASP's values is 0.37 eV downwards.", "r²SCAN": -2.24, "HSE06": -2.77, "rev-vdW-DF2": -1.74}, {"member": "Nb2O5 (C2/c)", "note": "The shift of VASP's values is 0.23 eV upwards.", "r²SCAN": -2.46, "HSE06": -2.86, "rev-vdW-DF2": -1.89}, {"member": "Ga2O3 (R-3c)", "r²SCAN": 2.25, "rev-vdW-DF2": 1.89}, {"member": "Ta2O5 (C2/c)", "note": "The shift of VASP's values is 0.22 eV downwards.", "r²SCAN": 0.51, "HSE06": -0.08, "rev-vdW-DF2": 0.74}, {"member": "La2O3 (Ia-3)", "note": "The charge in mid-gap is +4 in r²SCAN, +5 in HSE06, +4 in rev-vdW-DF2. The shift of VASP's values is 0.22 eV downwards.", "r²SCAN": 3.69, "HSE06": 3.0, "rev-vdW-DF2": 4.45}, {"member": "LiNbO3 (R3c)", "note": "The shift of VASP's values is 0.26 eV downwards.", "r²SCAN": -0.62, "HSE06": -1.19, "rev-vdW-DF2": -0.18}, {"member": "ZrO2 (P2_1/c)", "note": "The shift of VASP's values is 0.28 eV downwards.", "r²SCAN": 3.66, "HSE06": 3.14, "rev-vdW-DF2": 4.22}, {"member": "HfZrO4 (Cmmm)", "note": "The shift of VASP's values is 0.44 eV downwards.", "r²SCAN": 4.42, "HSE06": 3.97, "rev-vdW-DF2": 4.71}, {"member": "GeO2 (P3_121)", "note": "The shift of VASP's values is 0.31 eV upwards. It was also given starting structures that our other runs suggested, which other members may have lacked.", "r²SCAN": 3.06, "HSE06": 3.2, "rev-vdW-DF2": 1.92}, {"member": "La2O3 (P-3m1)", "note": "The shift of VASP's values is 0.22 eV downwards.", "r²SCAN": 4.38, "HSE06": 3.6, "rev-vdW-DF2": 5.21}, {"member": "HfZrO4 (P-1)", "note": "The shift of VASP's values is 0.38 eV downwards.", "r²SCAN": 4.7, "HSE06": 4.17, "rev-vdW-DF2": 5.04}, {"member": "LiTaO3 (R3c)", "note": "The shift of VASP's values is 0.30 eV downwards.", "r²SCAN": 1.17, "HSE06": 0.44, "rev-vdW-DF2": 1.47}, {"member": "LaAlO3 (R-3c)", "note": "The shift of VASP's values is 0.36 eV downwards.", "r²SCAN": 7.11, "HSE06": 6.98, "rev-vdW-DF2": 7.49}, {"member": "Sc2O3 (Ia-3)", "note": "The charge in mid-gap is +3 in r²SCAN, +5 in HSE06, +3 in rev-vdW-DF2. The shift of VASP's values is 0.26 eV downwards.", "r²SCAN": 6.01, "HSE06": 5.12, "rev-vdW-DF2": 6.17}, {"member": "Dy2O3 (Ia-3)", "note": "The shift of VASP's values is 0.27 eV downwards.", "r²SCAN": 5.63, "rev-vdW-DF2": 5.8}, {"member": "HfO2 (P2_1/c)", "note": "The charge in mid-gap is +5 in r²SCAN, +5 in HSE06, +3 in rev-vdW-DF2. The shift of VASP's values is 0.44 eV downwards.", "r²SCAN": 6.12, "HSE06": 5.45, "rev-vdW-DF2": 6.17}, {"member": "ZrO2 (P4_2/nmc)", "note": "The shift of VASP's values is 0.33 eV downwards.", "r²SCAN": 0.48, "HSE06": -0.2, "rev-vdW-DF2": 1.02}, {"member": "Y2O3 (Ia-3)", "note": "The charge in mid-gap is +3 in r²SCAN, +4 in HSE06, +3 in rev-vdW-DF2.", "r²SCAN": 5.98, "HSE06": 5.44, "rev-vdW-DF2": 6.17}, {"member": "HfO2 (Pca2_1)", "note": "The shift of VASP's values is 0.25 eV downwards.", "r²SCAN": 6.41, "HSE06": 5.66, "rev-vdW-DF2": 6.77}, {"member": "Y3Al5O12 (Ia-3d)", "note": "The shift of VASP's values is 0.22 eV downwards.", "r²SCAN": 7.33, "rev-vdW-DF2": 7.31}, {"member": "ZrSiO4 (I4_1/amd)", "r²SCAN": 7.37, "HSE06": 7.0, "rev-vdW-DF2": 7.26}, {"member": "HfO2 (P4_2/nmc)", "note": "The shift of VASP's values is 0.35 eV downwards.", "r²SCAN": 1.96, "HSE06": 1.07, "rev-vdW-DF2": 2.21}, {"member": "Si2ON2 (Cmc2_1)", "note": "HSE06 isn't given the part of the larger supercell's change that it has already gained.", "r²SCAN": 8.89, "HSE06": 8.9, "rev-vdW-DF2": 8.73}, {"member": "MgO (Fm-3m)", "note": "The shift of VASP's values is 0.26 eV downwards.", "r²SCAN": 10.82, "HSE06": 10.47, "rev-vdW-DF2": 10.73}, {"member": "HfSiO4 (I4_1/amd)", "note": "The charge in mid-gap is +2 in r²SCAN, +3 in HSE06, +2 in rev-vdW-DF2.", "r²SCAN": 8.75, "HSE06": 8.39, "rev-vdW-DF2": 8.65}, {"member": "MgAl2O4 (Fd-3m)", "note": "The shift of VASP's values is 0.28 eV downwards.", "r²SCAN": 10.06, "rev-vdW-DF2": 9.95}, {"member": "Al2O3 (R-3c)", "note": "The charge in mid-gap is +2 in r²SCAN, +3 in HSE06, +3 in rev-vdW-DF2.", "r²SCAN": 10.68, "HSE06": 10.55, "rev-vdW-DF2": 10.56}, {"member": "BeO (P6_3mc)", "r²SCAN": 12.38, "rev-vdW-DF2": 12.32}], "agreement": {"margin": 0.1, "all methods": {"on_each_member's_sign": {"agree": 39, "disagree": 1, "too_close_to_tell": 3}, "on_each_pair's_order": {"agree": 817, "disagree": 24, "too_close_to_tell": 20}}, "r²SCAN against rev-vdW-DF2": {"on_each_member's_sign": {"agree": 40, "disagree": 0, "too_close_to_tell": 2}, "on_each_pair's_order": {"agree": 829, "disagree": 12, "too_close_to_tell": 20}, "mean_difference": -0.117, "mean_absolute_difference_as_percent_of_the_mean_size": 8.1, "mean_absolute_difference_in_changes_between_members_as_percent_of_their_mean_size": 9.8}, "HSE06 against rev-vdW-DF2": {"on_each_member's_sign": {"agree": 30, "disagree": 1, "too_close_to_tell": 3}, "on_each_pair's_order": {"agree": 528, "disagree": 17, "too_close_to_tell": 16}, "mean_difference": -0.672, "mean_absolute_difference_as_percent_of_the_mean_size": 20.8, "mean_absolute_difference_in_changes_between_members_as_percent_of_their_mean_size": 17.9}}}, {"quantity": "the donor level, at which it stops being positive, in eV below the conduction-band bottom", "methods_and_checks": ["Each member is one guest atom in a supercell at one k-point, corrected for the cell's size, and usually by a larger cell in r²SCAN, which in narrow gaps has four. With VASP its structures were searched for in PBEsol and relaxed in r²SCAN, with rVV10 where that is named. The hybrids HSE06 and DD-RSH-CAM, in our DFT code, start mainly from those and from each other's, and r²SCAN's levels are set against HSE06's band edges, so the three aren't independent. Spin–orbit coupling is left out. Where an element has several sites, members may be on different ones. A value that isn't settled is left out, and the members' own records have further doubts. On 104 measured levels r²SCAN was 14% of the gap off on average, which passed our mark. It missed on 3d metals on a site and in Ge. On 105 measured levels HSE06 was 13% of the gap off on average, which passed our mark. It missed on 3d metals on a site, on interstitials and in Ge. On 98 measured levels DD-RSH-CAM was 16% of the gap off on average, which passed our mark. It missed on 3d metals on a site, on interstitials, in Ge, on single acceptors, on interstitial hydrogen and on 3d metals. The tests of the method as it's run here weren't blind: the calculation, and our rules for which values count, were refined after results on those cases had been seen, though nothing was fitted to them. In earlier blind tests against measurement, all three passed our mark on hydrogen and missed it on single donors, and r²SCAN passed it on 3d metals and missed it on single acceptors. A level in the gap is never negative, so the tally of signs says nothing here."], "members": [{"member": "Cu2O (Pn-3m)", "note": "It isn't settled in DD-RSH-CAM.", "r²SCAN": 1.03, "HSE06": 1.17}, {"member": "ZnO (P6_3mc)", "note": "None is counted, though there may be one, in r²SCAN. It isn't settled in HSE06 and DD-RSH-CAM."}, {"member": "In2O3 (Ia-3)", "note": "A hydrogen-like model gives it in r²SCAN and HSE06. It isn't settled in DD-RSH-CAM.", "r²SCAN": 0.03, "HSE06": 0.03}, {"member": "SnO2 (P4_2/mnm)", "note": "A hydrogen-like model gives it in HSE06. None is counted, though there may be one, in r²SCAN. It isn't settled in DD-RSH-CAM.", "HSE06": 0.03}, {"member": "ZnInGaO4 (R3m)", "note": "None is counted, though there may be one, in r²SCAN. It isn't settled in HSE06 and DD-RSH-CAM. It was also given starting structures that our other runs suggested, which other members may have lacked."}, {"member": "Zn2SnO4 (P4_122)", "note": "None is counted, though there may be one, in r²SCAN. It isn't settled in HSE06 and DD-RSH-CAM."}, {"member": "WO3 (P2_1/c)", "note": "None is counted, though there may be one, in r²SCAN. It isn't settled in HSE06 and DD-RSH-CAM."}, {"member": "TiO2 (P4_2/mnm)", "note": "None is counted, though there may be one, in r²SCAN. It isn't settled in HSE06 and DD-RSH-CAM."}, {"member": "BaTiO3 (P4mm)", "note": "It is (+3/−2) in DD-RSH-CAM. It isn't settled in r²SCAN and HSE06. The host is probably unstable at 0 K. It has no larger supercell.", "DD-RSH-CAM": 0.34}, {"member": "CeO2 (Fm-3m)", "note": "None is counted, though there may be one, in r²SCAN. It isn't settled in HSE06 and DD-RSH-CAM. It has no larger supercell."}, {"member": "SrTiO3 (Pm-3m)", "note": "It is (+5/−3) in DD-RSH-CAM. A hydrogen-like model gives it in r²SCAN and HSE06. The host is probably unstable at 0 K.", "r²SCAN": 0.0, "HSE06": 0.0, "DD-RSH-CAM": 0.03}, {"member": "GeO2 (P4_2/mnm)", "note": "It is (+1/−1) in each method.", "r²SCAN": 0.55, "HSE06": 0.41, "DD-RSH-CAM": 0.76}, {"member": "TiO2 (I4_1/amd)", "note": "A hydrogen-like model gives it in r²SCAN and HSE06. It isn't settled in DD-RSH-CAM.", "r²SCAN": 0.0, "HSE06": 0.0}, {"member": "MgZnO2 (Pmc2_1)", "note": "It is (+1/−1) in DD-RSH-CAM. A hydrogen-like model gives it in r²SCAN and HSE06.", "r²SCAN": 0.08, "HSE06": 0.08, "DD-RSH-CAM": 0.15}, {"member": "BaTiO3 (R3m)", "note": "It is (+1/−1) in DD-RSH-CAM. It isn't settled in r²SCAN and HSE06. At a charge of −2 the larger supercell gave no usable energy for its lowest state.", "DD-RSH-CAM": 0.77}, {"member": "SrBi2Ta2O9 (Cmc2_1)", "note": "It is (+5/−3) in r²SCAN and HSE06. It isn't settled in DD-RSH-CAM.", "r²SCAN": 0.22, "HSE06": 0.15}, {"member": "Nb2O5 (C2/c)", "note": "None is counted, though there may be one, in r²SCAN. It isn't settled in HSE06 and DD-RSH-CAM."}, {"member": "Ga2O3 (R-3c)", "note": "It is (+1/−1) in r²SCAN. It is (+1/−2) in DD-RSH-CAM. It isn't settled in HSE06.", "r²SCAN": 0.34, "DD-RSH-CAM": 0.61}, {"member": "Ta2O5 (C2/c)", "note": "It is (+3/0) in r²SCAN. It rests on a trapped carrier's orbital in r²SCAN. It isn't settled in HSE06 and DD-RSH-CAM.", "r²SCAN": 0.74}, {"member": "La2O3 (Ia-3)", "note": "It is (+2/0) in r²SCAN. It is (+1/−1) in DD-RSH-CAM.", "r²SCAN": 0.98, "HSE06": 0.83, "DD-RSH-CAM": 0.97}, {"member": "LiNbO3 (R3c)", "note": "It is (+1/−1) in r²SCAN. It is (+2/−1) in HSE06 and DD-RSH-CAM.", "r²SCAN": 0.78, "HSE06": 0.65, "DD-RSH-CAM": 0.93}, {"member": "ZrO2 (P2_1/c)", "note": "It is (+1/−1) in HSE06 and DD-RSH-CAM.", "r²SCAN": 0.9, "HSE06": 0.8, "DD-RSH-CAM": 1.1}, {"member": "HfZrO4 (Cmmm)", "note": "It is (+3/−3) in each method.", "r²SCAN": 1.28, "HSE06": 1.18, "DD-RSH-CAM": 1.52}, {"member": "GeO2 (P3_121)", "note": "It is (+1/−1) in each method. It was also given starting structures that our other runs suggested, which other members may have lacked.", "r²SCAN": 1.07, "HSE06": 1.19, "DD-RSH-CAM": 2.36}, {"member": "La2O3 (P-3m1)", "note": "It is (+1/−1) in HSE06 and DD-RSH-CAM.", "r²SCAN": 1.6, "HSE06": 1.44, "DD-RSH-CAM": 1.71}, {"member": "HfZrO4 (P-1)", "note": "It is (+1/−1) in HSE06 and DD-RSH-CAM.", "r²SCAN": 1.01, "HSE06": 0.9, "DD-RSH-CAM": 1.21}, {"member": "LiTaO3 (R3c)", "note": "It is (+3/−1) in HSE06 and DD-RSH-CAM. None is counted, though there may be one, in r²SCAN.", "HSE06": 0.83, "DD-RSH-CAM": 1.11}, {"member": "LaAlO3 (R-3c)", "note": "It is (+2/−1) in each method.", "r²SCAN": 1.66, "HSE06": 1.73, "DD-RSH-CAM": 1.89}, {"member": "ZrO2 (Pca2_1)", "note": "It is (+1/−3) in r²SCAN. It isn't settled in HSE06 and DD-RSH-CAM.", "r²SCAN": 1.31}, {"member": "Sc2O3 (Ia-3)", "note": "It is (+2/0) in each method.", "r²SCAN": 1.64, "HSE06": 1.44, "DD-RSH-CAM": 2.04}, {"member": "Dy2O3 (Ia-3)", "note": "It is (+2/0) in r²SCAN and HSE06.", "r²SCAN": 1.34, "HSE06": 1.29, "DD-RSH-CAM": 1.48}, {"member": "HfZrO4 (P2_1)", "note": "It is (+1/−1) in HSE06 and DD-RSH-CAM.", "r²SCAN": 1.76, "HSE06": 1.63, "DD-RSH-CAM": 1.91}, {"member": "HfO2 (P2_1/c)", "r²SCAN": 1.39, "HSE06": 1.21, "DD-RSH-CAM": 1.53}, {"member": "ZrO2 (P4_2/nmc)", "note": "It is (+5/−3) in each method.", "r²SCAN": 1.29, "HSE06": 1.19, "DD-RSH-CAM": 1.48}, {"member": "Y2O3 (Ia-3)", "note": "It is (+2/0) in each method.", "r²SCAN": 1.52, "HSE06": 1.39, "DD-RSH-CAM": 1.63}, {"member": "HfO2 (Pca2_1)", "r²SCAN": 2.16, "HSE06": 1.98, "DD-RSH-CAM": 2.28}, {"member": "ZrSiO4 (I4_1/amd)", "note": "It is (+1/−1) in HSE06 and DD-RSH-CAM.", "r²SCAN": 1.91, "HSE06": 1.8, "DD-RSH-CAM": 2.37}, {"member": "HfO2 (P4_2/nmc)", "note": "It is (+5/−3) in each method.", "r²SCAN": 1.92, "HSE06": 1.74, "DD-RSH-CAM": 2.05}, {"member": "YOF (R-3m)", "note": "It is (+1/−1) in each method.", "r²SCAN": 2.13, "HSE06": 2.03, "DD-RSH-CAM": 2.67}, {"member": "Si2ON2 (Cmc2_1)", "note": "HSE06 isn't given the part of the larger supercell's change that it has already gained.", "r²SCAN": 4.29, "HSE06": 4.09, "DD-RSH-CAM": 4.63}, {"member": "MgO (Fm-3m)", "note": "It is (+3/0) in each method.", "r²SCAN": 3.19, "HSE06": 3.06, "DD-RSH-CAM": 3.58}, {"member": "HfSiO4 (I4_1/amd)", "note": "It is (+1/−1) in HSE06 and DD-RSH-CAM.", "r²SCAN": 2.71, "HSE06": 2.5, "DD-RSH-CAM": 3.12}, {"member": "Al2O3 (R-3c)", "r²SCAN": 3.5, "HSE06": 3.32, "DD-RSH-CAM": 3.89}], "agreement": {"margin": 0.05, "all methods": {"on_each_member's_sign": {"agree": 28, "disagree": 0, "too_close_to_tell": 3}, "on_each_pair's_order": {"agree": 412, "disagree": 16, "too_close_to_tell": 28}}, "HSE06 against r²SCAN": {"on_each_member's_sign": {"agree": 26, "disagree": 0, "too_close_to_tell": 3}, "on_each_pair's_order": {"agree": 378, "disagree": 1, "too_close_to_tell": 27}, "mean_difference": -0.0934, "mean_absolute_difference_as_percent_of_the_mean_size": 8.0, "mean_absolute_difference_in_changes_between_members_as_percent_of_their_mean_size": 8.9}, "DD-RSH-CAM against r²SCAN": {"on_each_member's_sign": {"agree": 25, "disagree": 0, "too_close_to_tell": 1}, "on_each_pair's_order": {"agree": 296, "disagree": 14, "too_close_to_tell": 15}, "mean_difference": 0.265, "mean_absolute_difference_as_percent_of_the_mean_size": 16.9, "mean_absolute_difference_in_changes_between_members_as_percent_of_their_mean_size": 20.7}}}, {"quantity": "the acceptor level, at which it turns negative, in eV above the valence-band top", "methods_and_checks": ["Each member is one guest atom in a supercell at one k-point, corrected for the cell's size, and usually by a larger cell in r²SCAN, which in narrow gaps has four. With VASP its structures were searched for in PBEsol and relaxed in r²SCAN, with rVV10 where that is named. The hybrids HSE06 and DD-RSH-CAM, in our DFT code, start mainly from those and from each other's, and r²SCAN's levels are set against HSE06's band edges, so the three aren't independent. Spin–orbit coupling is left out. Where an element has several sites, members may be on different ones. A value that isn't settled is left out, and the members' own records have further doubts. On 104 measured levels r²SCAN was 14% of the gap off on average, which passed our mark. It missed on 3d metals on a site and in Ge. On 105 measured levels HSE06 was 13% of the gap off on average, which passed our mark. It missed on 3d metals on a site, on interstitials and in Ge. On 98 measured levels DD-RSH-CAM was 16% of the gap off on average, which passed our mark. It missed on 3d metals on a site, on interstitials, in Ge, on single acceptors, on interstitial hydrogen and on 3d metals. The tests of the method as it's run here weren't blind: the calculation, and our rules for which values count, were refined after results on those cases had been seen, though nothing was fitted to them. In earlier blind tests against measurement, all three passed our mark on hydrogen and missed it on single donors, and r²SCAN passed it on 3d metals and missed it on single acceptors. A level in the gap is never negative, so the tally of signs says nothing here."], "members": [{"member": "Cu2O (Pn-3m)", "note": "It isn't settled in DD-RSH-CAM.", "r²SCAN": 1.39, "HSE06": 1.3}, {"member": "ZnO (P6_3mc)", "note": "None is counted, though there may be one, in r²SCAN. It isn't settled in HSE06 and DD-RSH-CAM."}, {"member": "In2O3 (Ia-3)", "note": "None was found in r²SCAN and HSE06. It isn't settled in DD-RSH-CAM."}, {"member": "SnO2 (P4_2/mnm)", "note": "None was found in HSE06. None is counted, though there may be one, in r²SCAN. It isn't settled in DD-RSH-CAM."}, {"member": "ZnInGaO4 (R3m)", "note": "None is counted, though there may be one, in r²SCAN. It isn't settled in HSE06 and DD-RSH-CAM. It was also given starting structures that our other runs suggested, which other members may have lacked."}, {"member": "Zn2SnO4 (P4_122)", "note": "None is counted, though there may be one, in r²SCAN. It isn't settled in HSE06 and DD-RSH-CAM."}, {"member": "WO3 (P2_1/c)", "note": "None is counted, though there may be one, in r²SCAN. It isn't settled in HSE06 and DD-RSH-CAM."}, {"member": "TiO2 (P4_2/mnm)", "note": "None is counted, though there may be one, in r²SCAN. It isn't settled in HSE06 and DD-RSH-CAM."}, {"member": "BaTiO3 (P4mm)", "note": "It is (+3/−2) in DD-RSH-CAM. It isn't settled in r²SCAN and HSE06. The host is probably unstable at 0 K. It has no larger supercell.", "DD-RSH-CAM": 3.98}, {"member": "CeO2 (Fm-3m)", "note": "None is counted, though there may be one, in r²SCAN. It isn't settled in HSE06 and DD-RSH-CAM. It has no larger supercell."}, {"member": "SrTiO3 (Pm-3m)", "note": "It is (+5/−3) in DD-RSH-CAM. None was found in r²SCAN and HSE06. The host is probably unstable at 0 K.", "DD-RSH-CAM": 4.23}, {"member": "GeO2 (P4_2/mnm)", "note": "It is (+1/−1) in each method.", "r²SCAN": 3.2, "HSE06": 3.37, "DD-RSH-CAM": 4.43}, {"member": "TiO2 (I4_1/amd)", "note": "None was found in r²SCAN and HSE06. It isn't settled in DD-RSH-CAM."}, {"member": "MgZnO2 (Pmc2_1)", "note": "It is (+1/−1) in DD-RSH-CAM. None was found in r²SCAN and HSE06.", "DD-RSH-CAM": 5.58}, {"member": "BaTiO3 (R3m)", "note": "It is (+1/−1) in DD-RSH-CAM. It isn't settled in r²SCAN and HSE06. At a charge of −2 the larger supercell gave no usable energy for its lowest state.", "DD-RSH-CAM": 4.42}, {"member": "SrBi2Ta2O9 (Cmc2_1)", "note": "It is (+5/−3) in r²SCAN and HSE06. It isn't settled in DD-RSH-CAM.", "r²SCAN": 3.55, "HSE06": 3.61}, {"member": "Nb2O5 (C2/c)", "note": "None is counted, though there may be one, in r²SCAN. It isn't settled in HSE06 and DD-RSH-CAM."}, {"member": "Ga2O3 (R-3c)", "note": "It is (+1/−1) in r²SCAN. It is (+1/−2) in DD-RSH-CAM. It isn't settled in HSE06.", "r²SCAN": 4.3, "DD-RSH-CAM": 5.28}, {"member": "Ta2O5 (C2/c)", "note": "It rests on a trapped carrier's orbital in r²SCAN. It isn't settled in HSE06 and DD-RSH-CAM.", "r²SCAN": 4.09}, {"member": "La2O3 (Ia-3)", "note": "It is (+1/−1) in DD-RSH-CAM.", "r²SCAN": 4.16, "HSE06": 4.19, "DD-RSH-CAM": 5.25}, {"member": "LiNbO3 (R3c)", "note": "It is (+1/−1) in r²SCAN. It is (+2/−1) in HSE06 and DD-RSH-CAM.", "r²SCAN": 4.25, "HSE06": 4.48, "DD-RSH-CAM": 5.27}, {"member": "ZrO2 (P2_1/c)", "note": "It is (+1/−1) in HSE06 and DD-RSH-CAM.", "r²SCAN": 4.35, "HSE06": 4.49, "DD-RSH-CAM": 5.23}, {"member": "HfZrO4 (Cmmm)", "note": "It is (+3/−3) in each method.", "r²SCAN": 4.02, "HSE06": 4.18, "DD-RSH-CAM": 5.0}, {"member": "GeO2 (P3_121)", "note": "It is (+1/−1) in each method. It was also given starting structures that our other runs suggested, which other members may have lacked.", "r²SCAN": 4.42, "HSE06": 4.39, "DD-RSH-CAM": 6.02}, {"member": "La2O3 (P-3m1)", "note": "It is (+1/−1) in HSE06 and DD-RSH-CAM.", "r²SCAN": 3.75, "HSE06": 3.79, "DD-RSH-CAM": 4.52}, {"member": "HfZrO4 (P-1)", "note": "It is (+1/−1) in HSE06 and DD-RSH-CAM.", "r²SCAN": 4.43, "HSE06": 4.55, "DD-RSH-CAM": 5.32}, {"member": "LiTaO3 (R3c)", "note": "It is (+3/−1) in HSE06 and DD-RSH-CAM. None is counted, though there may be one, in r²SCAN.", "HSE06": 4.6, "DD-RSH-CAM": 5.43}, {"member": "LaAlO3 (R-3c)", "note": "It is (+2/−1) in each method.", "r²SCAN": 3.66, "HSE06": 3.75, "DD-RSH-CAM": 4.53}, {"member": "ZrO2 (Pca2_1)", "note": "It is (+1/−3) in r²SCAN. It isn't settled in HSE06 and DD-RSH-CAM.", "r²SCAN": 4.19}, {"member": "Sc2O3 (Ia-3)", "r²SCAN": 4.16, "HSE06": 4.28, "DD-RSH-CAM": 5.26}, {"member": "Dy2O3 (Ia-3)", "r²SCAN": 4.41, "HSE06": 4.33, "DD-RSH-CAM": 5.34}, {"member": "HfZrO4 (P2_1)", "note": "It is (+1/−1) in HSE06 and DD-RSH-CAM.", "r²SCAN": 4.01, "HSE06": 4.1, "DD-RSH-CAM": 4.81}, {"member": "HfO2 (P2_1/c)", "r²SCAN": 4.5, "HSE06": 4.54, "DD-RSH-CAM": 5.33}, {"member": "ZrO2 (P4_2/nmc)", "note": "It is (+5/−3) in each method.", "r²SCAN": 4.42, "HSE06": 4.52, "DD-RSH-CAM": 5.16}, {"member": "Y2O3 (Ia-3)", "r²SCAN": 4.42, "HSE06": 4.4, "DD-RSH-CAM": 5.54}, {"member": "HfO2 (Pca2_1)", "r²SCAN": 4.19, "HSE06": 4.22, "DD-RSH-CAM": 4.94}, {"member": "Y3Al5O12 (Ia-3d)", "r²SCAN": 4.61, "HSE06": 4.68, "DD-RSH-CAM": 5.79}, {"member": "ZrSiO4 (I4_1/amd)", "note": "It is (+1/−1) in HSE06 and DD-RSH-CAM.", "r²SCAN": 4.54, "HSE06": 4.66, "DD-RSH-CAM": 5.63}, {"member": "HfO2 (P4_2/nmc)", "note": "It is (+5/−3) in each method.", "r²SCAN": 4.44, "HSE06": 4.6, "DD-RSH-CAM": 5.29}, {"member": "YOF (R-3m)", "note": "It is (+1/−1) in each method.", "r²SCAN": 4.51, "HSE06": 4.61, "DD-RSH-CAM": 5.86}, {"member": "Si2ON2 (Cmc2_1)", "note": "HSE06 isn't given the part of the larger supercell's change that it has already gained.", "r²SCAN": 3.69, "HSE06": 3.67, "DD-RSH-CAM": 4.76}, {"member": "MgO (Fm-3m)", "r²SCAN": 5.03, "HSE06": 4.86, "DD-RSH-CAM": 6.27}, {"member": "HfSiO4 (I4_1/amd)", "note": "It is (+1/−1) in HSE06 and DD-RSH-CAM.", "r²SCAN": 4.55, "HSE06": 4.75, "DD-RSH-CAM": 5.77}, {"member": "MgAl2O4 (Fd-3m)", "r²SCAN": 5.47, "HSE06": 5.33, "DD-RSH-CAM": 6.85}, {"member": "SiO2 (P3_221)", "note": "It was also given starting structures that our other runs suggested, which other members may have lacked.", "r²SCAN": 5.33, "HSE06": 5.35, "DD-RSH-CAM": 7.51}, {"member": "Al2O3 (R-3c)", "r²SCAN": 5.14, "HSE06": 4.9, "DD-RSH-CAM": 6.21}, {"member": "BeO (P6_3mc)", "r²SCAN": 5.55, "HSE06": 5.38, "DD-RSH-CAM": 6.84}], "agreement": {"margin": 0.05, "all methods": {"on_each_member's_sign": {"agree": 31, "disagree": 0}, "on_each_pair's_order": {"agree": 377, "disagree": 36, "too_close_to_tell": 47}}, "r²SCAN against DD-RSH-CAM": {"on_each_member's_sign": {"agree": 28, "disagree": 0}, "on_each_pair's_order": {"agree": 312, "disagree": 17, "too_close_to_tell": 49}, "mean_difference": -1.09, "mean_absolute_difference_as_percent_of_the_mean_size": 19.8, "mean_absolute_difference_in_changes_between_members_as_percent_of_their_mean_size": 38.6}, "HSE06 against DD-RSH-CAM": {"on_each_member's_sign": {"agree": 28, "disagree": 0}, "on_each_pair's_order": {"agree": 312, "disagree": 27, "too_close_to_tell": 39}, "mean_difference": -1.04, "mean_absolute_difference_as_percent_of_the_mean_size": 18.9, "mean_absolute_difference_in_changes_between_members_as_percent_of_their_mean_size": 46.8}}}]}